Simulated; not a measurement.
{"formula": "LaAcCrN4", "space_group": "P2_1/m", "property": "band gap", "method": {"name": "HSE06, without phonons or spin–orbit coupling, but for the values that name the coupling", "program": "dft", "known_error": "In our tests on eight compounds of Cr, Fe, Co or Ni without moments, HSE06's gap was always wider than the measured one, by 0.5 to 2.3 eV, about as much as it lay above plain r²SCAN's."}, "notes": ["HSE06's band edges were sought on its k-mesh, at points where the ground state's bands lie at or near their edges, and where its own levels pointed to a narrower gap. So a place that symmetry doesn't fix is usually taken from those bands, and is only rough.", "The change that spin–orbit coupling makes to the gap is from HSE06 made self-consistent with it.", "Coordinates of k are in the reciprocal axes of the conventional cell."], "structure": {"cell": {"a": 5.711, "b": 5.632, "c": 7.398, "beta": 109.56}, "sites": [["La", "2e", 0.2067, 0.25, 0.0267], ["Cr", "2e", 0.7762, 0.25, 0.2049], ["Ac", "2e", 0.2957, 0.25, 0.5698], ["N", "2e", 0.5657, 0.25, 0.3294], ["N", "2e", 0.6211, 0.25, 0.9616], ["N", "4f", 0.0315, 0.5081, 0.7344]], "relaxed_in": "r²SCAN", "starting_structure": "a calculated one from the Alexandria database"}, "values": {"band_gap_eV": 2.77, "gap_type": "indirect", "valence_top_at": "near k = (0.44, 0, 0.2)", "conduction_bottom_at": "near k = (0.17, 0, −0.07)", "least_direct_gap_eV": 2.9, "least_direct_gap_at": "near k = (0.31, 0.04, 0.03)", "band_gap_with_spin_orbit_eV": 2.77, "least_direct_gap_with_spin_orbit_eV": 2.9}, "ground_state": {"method": "r²SCAN", "program": "dft", "energy_above_hull_meV_per_atom": 51, "band_gap_eV": 2.05, "band_gap_with_spin_orbit_eV": 2.05, "magnetic_order": "none"}, "run_times": {"this_property": ["HSE06 single point with band energies, 2 runs (14 atoms): 32 s (3×3×3 k-mesh, bands at 3 k-points) and 52 s (48 k-points, bands at 8 k-points) on 16 vCPUs (Intel Xeon).", "HSE06+SOC single point with band energies (14 atoms, 3×3×3 k-mesh, bands at 3 k-points): 19 min on 32 vCPUs (Intel Xeon).", "Together these used 10 vCPU-hours."]}}